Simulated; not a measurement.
{"material": "amorphous SiO₂/largely crystalline HfO₂ with an oxide layer of 75% Ge and 25% B", "family": "dipole layers between amorphous silica and largely crystalline hafnia", "design": {"dopant": "Ge", "codopant": "B", "share": 25}, "added_cations_1e14_per_cm2": {"B": 1.81, "Ge": 5.44}, "method": "Learned potentials made this structure. NEP89 quenched the two films, and PET-MAD relaxed them, and then, with every mass set to 25 u, melted the middle of the stack at 5000 K, held it at 3200 K for 4.5 ps, cooled it to 1400 K in 9 ps and then to 100 K, and relaxed it. r²SCAN at 500 eV (PAW, Γ point, dipole correction) then relaxed it for up to 12 steps, towards 0.12 eV/Å. Atoms tagged 0 stayed where the potentials put them, and those tagged 2 moved as one body. The undoped stacks' and crystalline oxides' values were calculated beforehand in the DFT code, with the same PAW files. A threshold shift is the vacuum step of a blank, which is the same stack with a layer of HfO₂, less this stack's.", "check_against_measurements": "This method missed its check: for six elements, differences between mean shifts were 0.32 V off, where 0.25 was allowed and predicting no change gives 0.44. That supports a large change's direction, and not its size. The other quantities are unchecked. No measured shift was compared for B. No measured shift was compared for Ge.", "limits": "There is no silicon channel, gate metal or fixed charge, and the layer was put at the interface by hand. The potentials have no explicit long-range electrostatics. PET-MAD's energies favour large dipoles more than r²SCAN's do, so it probably exaggerates differences between layers. The slab's free faces can set its gap. The melt's height is fixed by an assumed volume for each oxide, which the added thickness mostly repeats.", "note": "This is one small glass. Its step scatters from glass to glass by 0.6 to 1.2 V, depending on the layer, so only the mean of many is a prediction. A state's shares are as the DFT code divides it among the atoms, and another division would give other shares.", "zero_of_the_shifts": "The blank only adds HfO₂ to HfO₂, which should shift nothing, yet its vacuum step lies 0.26 ± 0.05 V from that of the stack with no layer, for an unknown cause. So the zero of these shifts is unsure by about that much, and those from the blank were mostly more negative than the measured ones. This layer's mean shift is negative from the blank and positive from the stack with no layer, so the calculation doesn't show which way it moves a threshold.", "threshold_shift_of_all_cells_V": {"mean": -0.161, "standard_error": 0.087, "cells": 124, "mean_from_the_stack_with_no_layer": 0.099}, "r2SCAN": {"vacuum_step_hafnia_less_silica_eV": -0.834, "slab_gap_eV": 4.159, "highest_filled_state_shares": {"O": 0.95, "Si": 0.0, "Hf": 0.04, "B": 0.0, "Ge": 0.0}, "lowest_empty_state_shares": {"O": 0.59, "Si": 0.02, "Hf": 0.08, "B": 0.02, "Ge": 0.28}, "threshold_shift_V": -0.456, "largest_force_left_eV_per_angstrom": 0.099, "dopants": {"B": {"effective_coordination_number": 2.92, "oxygen_bond_angstrom": 1.369, "share_of_its_oxygens_on_Si": 0.17, "share_of_its_oxygens_on_Hf": 0.17}, "Ge": {"effective_coordination_number": 4.2, "oxygen_bond_angstrom": 1.776, "share_of_its_oxygens_on_Si": 0.13, "share_of_its_oxygens_on_Hf": 0.57}}, "Si_O_Si_bridges": 46, "oxygens_on_one_Si": 4, "O_O_bonds": 0}, "structure_from_the_learned_potentials": {"cell_angstrom": [10.5, 10.5, 29.0], "elements": "O Si O Si O O O Si Si Si Si O O O O O O O Si O O O O O O O O Si Si O O O Si Si Si Si O O O O O Si O Si Si O O Si O O O Si Si Si O O Si O O O O O O O O O O Si Si O O Si O O O Hf Hf O O O O Hf Hf O O Hf O O O Hf Hf O Hf O O O O O O Hf Hf Hf O Hf Hf O O O O O O O O O Hf Hf Hf O O O O Hf Hf O O O Hf O O Hf O Hf Hf O Hf O O O O Hf O O O O O O O O B O Ge Ge O O O O Ge O O O O B Ge Ge O O Ge", "tags": "00011100100010000111001100100010110000110000111000011111110011111011111012211122112222122111112111222211121111111112222122222211112121212212222211111111111111111111111", "positions_angstrom": [[5.39, 8.342, 5.788], [2.246, 3.444, 5.872], [2.34, 6.485, 7.856], [2.432, 8.894, 11.403], [9.112, 5.167, 10.668], [6.001, 8.992, 13.011], [1.194, 2.421, 5.154], [0.856, 8.887, 6.37], [7.837, 4.387, 10.019], [4.861, 2.137, 6.486], [2.404, 6.354, 6.227], [0.125, 1.775, 7.479], [9.53, 9.563, 10.445], [1.341, 10.381, 5.933], [5.27, 7.155, 8.103], [6.27, 3.005, 6.498], [5.158, 4.375, 8.346], [3.229, 3.666, 9.851], [1.71, 1.259, 11.173], [5.58, 6.575, 12.47], [3.773, 2.955, 5.579], [7.704, 4.504, 8.382], [9.159, 9.582, 13.104], [4.044, 4.564, 12.094], [3.962, 6.274, 5.858], [1.108, 8.76, 7.968], [2.511, 8.069, 10.017], [6.443, 4.4, 7.351], [5.823, 9.786, 6.401], [7.312, 9.922, 5.812], [7.26, 0.321, 10.192], [1.628, 7.661, 5.632], [5.626, 5.018, 12.107], [6.88, 1.75, 10.835], [0.986, 2.712, 8.459], [5.941, 8.342, 8.959], [6.418, 5.698, 6.359], [5.719, 9.681, 8.03], [2.708, 10.482, 11.156], [0.948, 8.742, 12.04], [4.353, 1.982, 8.037], [0.433, 1.247, 5.976], [5.031, 0.62, 5.928], [8.786, 10.09, 6.365], [10.2, 9.785, 11.903], [5.307, 8.385, 10.453], [3.551, 8.258, 12.369], [1.553, 7.498, 8.869], [9.752, 8.802, 6.102], [9.444, 0.815, 5.513], [1.853, 4.984, 5.536], [2.74, 3.956, 11.36], [0.159, 5.139, 10.161], [5.128, 8.052, 12.029], [6.545, 4.181, 16.151], [2.33, 2.513, 12.044], [6.869, 2.699, 13.731], [5.464, 2.356, 10.296], [0.121, 3.906, 9.106], [8.699, 10.322, 7.981], [7.548, 8.338, 9.219], [6.459, 4.941, 10.705], [6.467, 4.178, 13.193], [0.374, 6.609, 9.521], [1.455, 1.724, 9.657], [2.088, 3.343, 7.47], [1.381, 4.865, 11.241], [8.281, 9.788, 9.447], [4.569, 3.103, 9.164], [8.018, 2.817, 10.395], [6.791, 1.674, 12.45], [5.295, 6.881, 6.501], [0.783, 0.554, 20.152], [7.759, 0.605, 23.842], [7.43, 9.355, 22.029], [4.71, 5.884, 19.695], [2.324, 1.616, 14.982], [3.497, 7.571, 20.019], [10.199, 0.61, 23.791], [4.902, 9.361, 21.832], [0.713, 5.896, 18.082], [9.527, 2.107, 15.993], [1.068, 4.105, 22.317], [2.508, 4.103, 23.844], [4.949, 7.609, 23.791], [8.904, 5.855, 23.417], [5.23, 3.08, 17.91], [7.758, 4.105, 23.846], [2.181, 2.355, 22.03], [9.909, 2.403, 19.687], [7.326, 7.709, 18.583], [6.273, 5.915, 18.345], [7.129, 4.016, 18.079], [7.785, 1.913, 17.986], [2.509, 0.604, 23.843], [2.195, 7.369, 15.959], [0.688, 9.158, 18.244], [8.741, 0.659, 20.069], [7.431, 2.356, 22.03], [3.653, 5.854, 23.418], [3.654, 9.353, 23.417], [6.318, 4.106, 22.319], [0.804, 7.516, 20.185], [9.975, 5.765, 19.774], [9.892, 9.346, 19.777], [2.181, 9.355, 22.029], [3.478, 0.914, 19.406], [6.032, 0.688, 20.095], [8.745, 4.142, 19.429], [0.611, 4.061, 20.239], [0.236, 1.861, 17.936], [6.094, 4.041, 20.139], [4.072, 5.05, 15.35], [3.485, 4.298, 19.81], [4.502, 2.657, 19.766], [1.067, 0.605, 22.318], [8.904, 2.355, 23.419], [10.199, 4.11, 23.788], [10.153, 2.362, 21.833], [8.747, 7.539, 20.007], [7.759, 7.605, 23.843], [1.068, 7.605, 22.315], [8.904, 9.355, 23.418], [2.508, 7.603, 23.842], [10.152, 9.364, 21.832], [10.152, 5.864, 21.832], [4.588, 9.454, 19.656], [0.201, 6.135, 15.347], [8.443, 9.483, 18.318], [2.083, 7.588, 18.544], [2.181, 5.853, 22.029], [1.807, 0.386, 18.254], [6.318, 7.605, 22.318], [1.899, 0.34, 16.292], [6.318, 0.604, 22.317], [6.02, 7.709, 20.172], [7.431, 5.854, 22.031], [10.2, 7.61, 23.788], [3.186, 9.258, 18.204], [3.654, 2.354, 23.419], [4.903, 2.36, 21.835], [4.948, 4.109, 23.79], [4.949, 0.606, 23.79], [4.902, 5.863, 21.834], [5.921, 0.016, 15.214], [9.196, 4.027, 16.781], [5.045, 7.761, 15.594], [7.761, 8.338, 15.227], [0.907, 7.33, 15.419], [3.874, 0.654, 14.065], [9.231, 9.262, 14.836], [4.894, 3.6, 16.125], [8.207, 2.524, 14.538], [0.3, 8.484, 15.078], [0.349, 0.79, 11.925], [9.262, 0.164, 15.793], [6.134, 8.838, 14.753], [6.071, 9.486, 18.276], [5.528, 2.266, 14.664], [3.39, 2.696, 16.154], [8.742, 6.458, 17.691], [5.06, 0.892, 14.611], [9.965, 5.569, 16.814], [3.839, 6.592, 16.074], [0.552, 2.456, 14.873], [3.696, 6.408, 17.815], [7.371, 0.394, 18.852]]}, "structure_after_r2SCAN": {"cell_angstrom": [10.5, 10.5, 29.0], "elements": "O Si O Si O O O Si Si Si Si O O O O O O O Si O O O O O O O O Si Si O O O Si Si Si Si O O O O O Si O Si Si O O Si O O O Si Si Si O O Si O O O O O O O O O O Si Si O O Si O O O Hf Hf O O O O Hf Hf O O Hf O O O Hf Hf O Hf O O O O O O Hf Hf Hf O Hf Hf O O O O O O O O O Hf Hf Hf O O O O Hf Hf O O O Hf O O Hf O Hf Hf O Hf O O O O Hf O O O O O O O O B O Ge Ge O O O O Ge O O O O B Ge Ge O O Ge", "tags": "00011100100010000111001100100010110000110000111000011111110011111011111012211122112222122111112111222211121111111112222122222211112121212212222211111111111111111111111", "positions_angstrom": [[5.39, 8.342, 5.788], [2.246, 3.444, 5.872], [2.34, 6.485, 7.856], [2.412, 8.922, 11.405], [9.1, 5.199, 10.654], [6.002, 9.124, 12.941], [1.194, 2.421, 5.154], [0.856, 8.887, 6.37], [7.812, 4.439, 10.016], [4.861, 2.137, 6.486], [2.404, 6.354, 6.227], [0.125, 1.775, 7.479], [9.557, 9.608, 10.409], [1.341, 10.381, 5.933], [5.27, 7.155, 8.103], [6.27, 3.005, 6.498], [5.158, 4.375, 8.346], [3.217, 3.668, 9.835], [1.722, 1.285, 11.168], [5.575, 6.677, 12.434], [3.773, 2.955, 5.579], [7.704, 4.504, 8.382], [9.088, 9.681, 13.03], [4.036, 4.647, 12.038], [3.962, 6.274, 5.858], [1.108, 8.76, 7.968], [2.487, 8.061, 10.038], [6.443, 4.4, 7.351], [5.823, 9.786, 6.401], [7.312, 9.922, 5.812], [7.269, 0.362, 10.186], [1.628, 7.661, 5.632], [5.61, 5.139, 12.022], [6.871, 1.782, 10.84], [0.986, 2.712, 8.459], [5.941, 8.342, 8.959], [6.418, 5.698, 6.359], [5.719, 9.681, 8.03], [2.708, 10.503, 11.135], [0.929, 8.792, 12.048], [4.353, 1.982, 8.037], [0.433, 1.247, 5.976], [5.031, 0.62, 5.928], [8.786, 10.09, 6.365], [10.186, 9.838, 11.882], [5.268, 8.437, 10.426], [3.543, 8.329, 12.382], [1.553, 7.498, 8.869], [9.752, 8.802, 6.102], [9.444, 0.815, 5.513], [1.853, 4.984, 5.536], [2.736, 4.004, 11.335], [0.141, 5.152, 10.147], [5.118, 8.151, 12.012], [6.546, 4.557, 15.878], [2.343, 2.551, 12.044], [6.896, 2.854, 13.639], [5.45, 2.378, 10.302], [0.121, 3.906, 9.106], [8.699, 10.322, 7.981], [7.543, 8.355, 9.243], [6.426, 5.064, 10.61], [6.503, 4.295, 13.033], [0.359, 6.612, 9.49], [1.47, 1.736, 9.652], [2.088, 3.343, 7.47], [1.368, 4.885, 11.221], [8.277, 9.81, 9.451], [4.564, 3.106, 9.159], [7.984, 2.878, 10.417], [6.785, 1.724, 12.45], [5.295, 6.881, 6.501], [0.744, 0.938, 19.896], [7.7, 0.996, 23.581], [7.372, 9.746, 21.768], [4.644, 6.242, 19.444], [2.321, 1.986, 14.693], [3.454, 7.95, 19.77], [10.141, 1.0, 23.53], [4.843, 9.752, 21.572], [0.628, 6.33, 17.816], [9.62, 2.443, 15.809], [1.01, 4.495, 22.057], [2.449, 4.494, 23.583], [4.89, 8.0, 23.53], [8.846, 6.246, 23.157], [5.206, 3.466, 17.636], [7.7, 4.495, 23.585], [2.123, 2.745, 21.769], [9.847, 2.79, 19.445], [7.266, 8.083, 18.289], [6.176, 6.298, 18.082], [7.121, 4.442, 17.804], [7.765, 2.314, 17.766], [2.45, 0.994, 23.583], [2.203, 7.694, 15.64], [0.653, 9.552, 17.998], [8.696, 1.033, 19.826], [7.372, 2.747, 21.77], [3.594, 6.245, 23.158], [3.595, 9.744, 23.156], [6.26, 4.497, 22.058], [0.75, 7.906, 19.936], [9.922, 6.139, 19.523], [9.844, 9.726, 19.517], [2.122, 9.746, 21.768], [3.457, 1.289, 19.143], [5.996, 1.08, 19.841], [8.693, 4.529, 19.202], [0.562, 4.45, 19.973], [0.222, 2.251, 17.714], [6.049, 4.429, 19.877], [4.113, 5.414, 15.074], [3.444, 4.641, 19.573], [4.489, 3.028, 19.506], [1.009, 0.996, 22.057], [8.846, 2.746, 23.158], [10.141, 4.501, 23.527], [10.095, 2.753, 21.573], [8.7, 7.906, 19.691], [7.701, 7.995, 23.582], [1.01, 7.996, 22.055], [8.845, 9.745, 23.157], [2.45, 7.994, 23.581], [10.094, 9.755, 21.571], [10.093, 6.254, 21.571], [4.559, 9.83, 19.392], [0.2, 6.424, 15.092], [8.404, 9.862, 18.065], [2.035, 7.977, 18.318], [2.122, 6.244, 21.768], [1.78, 0.764, 18.012], [6.259, 7.996, 22.057], [1.843, 0.771, 16.046], [6.259, 0.995, 22.056], [5.978, 8.105, 19.889], [7.372, 6.245, 21.771], [10.141, 8.001, 23.528], [3.151, 9.627, 17.946], [3.595, 2.745, 23.159], [4.845, 2.751, 21.574], [4.89, 4.5, 23.53], [4.891, 0.997, 23.529], [4.843, 6.254, 21.573], [5.949, 0.283, 15.095], [9.189, 4.346, 16.562], [5.022, 8.096, 15.573], [7.726, 8.628, 15.248], [0.892, 7.623, 15.207], [3.901, 0.9, 13.945], [9.184, 9.54, 14.788], [4.893, 3.953, 15.877], [8.257, 2.783, 14.388], [0.247, 8.794, 15.031], [0.363, 0.834, 11.925], [9.273, 0.506, 15.618], [6.12, 9.1, 14.688], [6.032, 9.886, 18.01], [5.555, 2.509, 14.583], [3.35, 3.108, 15.84], [8.61, 6.724, 17.394], [5.068, 1.146, 14.511], [9.911, 5.91, 16.552], [3.79, 6.894, 15.87], [0.565, 2.86, 14.614], [3.563, 6.683, 17.592], [7.334, 0.78, 18.594]]}, "run_times": ["melt and quench of 2 cells with the learned potential PET-MAD, 64 runs (167 atoms): 2,628 to 5,734 s each on 4 vCPUs (AMD EPYC, Intel Xeon).", "r²SCAN relaxation, 127 runs (167 atoms): 89 to 947 s each on 16 vCPUs (AMD EPYC, Intel Xeon).", "HSE06 single point, 4 runs (167 atoms): 550 to 1,149 s each on 16 vCPUs (AMD EPYC, Intel Xeon)."]}